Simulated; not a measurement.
{"formula": "KCd4As3", "space_group": "R-3m", "property": "shifts of the vibrations at Γ with pressure", "method": {"name": "harmonic modes at Γ, from force constants by displacements in r²SCAN+rVV10, in cells with 2% less and more volume, with the shape and atoms relaxed", "program": "The DFT code, with our own scripts for the modes and their slopes", "known_error": "In our only test on a metal, Sb, the slope was nearly twice the measured one, while in 14 insulators without moments, half of 62 measured slopes, all under 10 cm⁻¹ per GPa, were met within 0.4."}, "notes": ["A Grüneisen parameter is −d ln ν/d ln V, and a slope is that times the frequency over the bulk modulus, both at zero pressure and 0 K.", "Under 50 cm⁻¹ neither a Grüneisen parameter nor a slope counts as a value, since a small error in the forces can change them much.", "In our tests, two codes' Grüneisen parameters differed by up to 0.15 for lines above 170 cm⁻¹, and mostly by up to 0.4 for those from 90 to 150, and none under 90 was compared. For a line near 90 cm⁻¹ that pressure softens fast, they were −5.9 and −4.4.", "In our tests on 20 non-magnetic metals in r²SCAN, 1.5 times the k-points along each axis changed the highest line's Grüneisen parameter by 3% or less in 18, and by 10 and 14% in the other two.", "The k-points can move a metal's low modes far: in our tests a denser mesh raised one by half in one metal, and made a large imaginary one real in another.", "Wavevectors q are in the reciprocal axes of the conventional cell."], "caution": "Some of these results are doubtful; see the notes after them.", "values": {"highest_mode_slope_cm-1_per_GPa": 4.2, "highest_mode_gruneisen_parameter": 0.84, "least_gruneisen_parameter_of_modes_from_50_cm-1": 0.84, "modes": [{"frequency_cm-1": 35, "symmetry": "Eu", "allowed_in": "infrared", "gruneisen_parameter": null, "slope_cm-1_per_GPa": null, "kinetic_energy_and_motion": "Cd 70%, As 25%"}, {"frequency_cm-1": 43, "symmetry": "Eg", "allowed_in": "Raman", "gruneisen_parameter": null, "slope_cm-1_per_GPa": null, "kinetic_energy_and_motion": "Cd 63%, As 37%"}, {"frequency_cm-1": 60, "symmetry": "A2u", "allowed_in": "infrared", "gruneisen_parameter": 2.8, "slope_cm-1_per_GPa": 4.2, "kinetic_energy_and_motion": "Cd 84%"}, {"frequency_cm-1": 61, "symmetry": "A1g", "allowed_in": "Raman", "gruneisen_parameter": 2.0, "slope_cm-1_per_GPa": 3.1, "kinetic_energy_and_motion": "Cd 93%"}, {"frequency_cm-1": 85, "symmetry": "Eg", "allowed_in": "Raman", "gruneisen_parameter": 1.3, "slope_cm-1_per_GPa": 2.7, "kinetic_energy_and_motion": "Cd 99%"}, {"frequency_cm-1": 94, "symmetry": "A1g", "allowed_in": "Raman", "gruneisen_parameter": 0.9, "slope_cm-1_per_GPa": 2.2, "kinetic_energy_and_motion": "Cd 68%, As 32%"}, {"frequency_cm-1": 106, "symmetry": "Eu", "allowed_in": "infrared", "gruneisen_parameter": 3.1, "slope_cm-1_per_GPa": 8.2, "kinetic_energy_and_motion": "K 55%, As 29%, Cd 16%"}, {"frequency_cm-1": 107, "symmetry": "Eu", "allowed_in": "infrared", "gruneisen_parameter": 3.2, "slope_cm-1_per_GPa": 8.6, "kinetic_energy_and_motion": "As 53%, K 33%; stretches Cd–As"}, {"frequency_cm-1": 120, "symmetry": "A2u", "allowed_in": "infrared", "gruneisen_parameter": 2.0, "slope_cm-1_per_GPa": 6.0, "kinetic_energy_and_motion": "As 58%, K 36%"}, {"frequency_cm-1": 150, "symmetry": "A2u", "allowed_in": "infrared", "gruneisen_parameter": 1.9, "slope_cm-1_per_GPa": 7.1, "kinetic_energy_and_motion": "K 56%, As 30%"}, {"frequency_cm-1": 177, "symmetry": "A2u", "allowed_in": "infrared", "gruneisen_parameter": 1.09, "slope_cm-1_per_GPa": 4.9, "kinetic_energy_and_motion": "As 67%, Cd 32%; stretches Cd–As"}, {"frequency_cm-1": 186, "symmetry": "Eg", "allowed_in": "Raman", "gruneisen_parameter": 0.97, "slope_cm-1_per_GPa": 4.5, "kinetic_energy_and_motion": "As 62%, Cd 38%; stretches Cd–As"}, {"frequency_cm-1": 186, "symmetry": "Eu", "allowed_in": "infrared", "gruneisen_parameter": 1.06, "slope_cm-1_per_GPa": 5.0, "kinetic_energy_and_motion": "As 61%, Cd 37%; stretches Cd–As"}, {"frequency_cm-1": 195, "symmetry": "A1g", "allowed_in": "Raman", "gruneisen_parameter": 0.84, "slope_cm-1_per_GPa": 4.2, "kinetic_energy_and_motion": "As 61%, Cd 39%; stretches Cd–As"}], "bulk_modulus_GPa": 40, "percent_change_of_axes_for_1_percent_of_volume": {"a": 0.23, "c": 0.55}}, "structure": {"cell": {"a": 4.474, "c": 35.752}, "sites": [["K", "3a", 0, 0, 0], ["Cd", "6c", 0, 0, 0.1987], ["Cd", "6c", 0, 0, 0.4107], ["As", "3b", 0, 0, 0.5], ["As", "6c", 0, 0, 0.2728]], "relaxed_in": "r²SCAN+rVV10", "starting_structure": "a measured one from the Crystallography Open Database"}, "ground_state": {"method": "r²SCAN+rVV10", "program": "dft", "energy_above_hull_meV_per_atom": 0, "magnetic_order": "none"}, "notes_on_the_results": {"notes": ["If it's really a metal, free electrons largely hide the infrared lines.", "Its harmonic spectrum, by frozen waves, leaves it unsettled whether any mode is imaginary. The lowest came out at 19i cm⁻¹ at q = (1/3, 1/3, 0).", "The remaining notes are on the crystal's structure and ground state.", "Learned potentials relaxed some other structures of this formula and put them higher, and DFT didn't calculate them, so one may still be lower.", "The ground state's bands, in r²SCAN+rVV10, touch or overlap only slightly, and that functional can close a real gap."]}, "run_times": {"this_property": ["r²SCAN+rVV10 relaxation in a fixed cell, 5 runs (8 atoms, 578 k-points): from 9 s (1 step) to 21 s (4 steps) on 16 vCPUs (Intel Xeon), summing to 83 s.", "r²SCAN+rVV10 finite-difference Γ-point phonons with their ground state, 3 runs (8 atoms, 578 k-points): 3.0 to 7.8 min each on 16 vCPUs, summing to 15 min.", "Together these used 4.4 vCPU-hours."]}}